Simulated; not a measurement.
{"formula": "Rb3NbS4", "space_group": "Pnma", "property": "infrared spectrum", "method": {"name": "r²SCAN+rVV10, from the harmonic vibrations at Γ and the Born charges, with the response to a field in r²SCAN", "program": "dft", "known_error": "In our tests of r²SCAN on 200 measured infrared and Raman lines of 41 crystals, half of the frequencies were within 1.6% and nine in ten within 7%, soft ones worst, but no intensity was compared with a measurement."}, "notes": ["By symmetry, the optical modes are 14Ag + 10B1g + 14B2g + 10B3g, seen in Raman spectra alone; 13B1u + 9B2u + 13B3u, seen in infrared spectra alone; and 10Au, seen in neither.", "Only a few kinds of bond are examined in naming a mode's motion, so it may also stretch others.", "The lines are at their harmonic, transverse frequencies. Stability away from Γ wasn't calculated. Intensities are areas, averaged over directions and for a mole of the formula as it's written. A relative one has the largest as 100, and is null where symmetry forbids the line. Brackets give the direction of the field that is absorbed. Only the main shares of the kinetic energy are given.", "The remaining notes are on the crystal's structure and ground state.", "The gap in r²SCAN+rVV10 is typically 20 to 30% too narrow, by our tests."], "structure": {"cell": {"a": 9.56, "b": 10.964, "c": 9.611}, "sites": [["Rb", "4c", 0.1419, 0.25, 0.0853], ["Rb", "8d", 0.0509, 0.5419, 0.2904], ["Nb", "4c", 0.2181, 0.25, 0.5161], ["S", "4c", -0.0019, 0.25, 0.4225], ["S", "4c", 0.1997, 0.25, 0.752], ["S", "8d", 0.1669, 0.5779, 0.9499]], "relaxed_in": "r²SCAN+rVV10", "starting_structure": "a measured one from the Crystallography Open Database"}, "values": {"infrared_active_lines": 35, "strongest_line_cm-1": 439, "its_intensity_km_per_mol": 454, "total_intensity_km_per_mol": 1583, "highest_polar_longitudinal_frequency_cm-1": 467, "lines": [{"frequency_cm-1": 26, "symmetry": "B3g", "relative_intensity": null, "raman_active": true, "kinetic_energy": "Rb 79%"}, {"frequency_cm-1": 30, "symmetry": "B1g", "relative_intensity": null, "raman_active": true, "kinetic_energy": "Rb 75%, S 22%"}, {"frequency_cm-1": 38, "symmetry": "Au", "relative_intensity": null, "raman_active": false, "kinetic_energy": "Rb 93%"}, {"frequency_cm-1": 40, "symmetry": "B2u (∥ b)", "relative_intensity": 6, "raman_active": false, "kinetic_energy": "Rb 75%, S 18%"}, {"frequency_cm-1": 41, "symmetry": "B1u (∥ c)", "relative_intensity": 0, "raman_active": false, "kinetic_energy": "Rb 55%, S 24%, Nb 21%"}, {"frequency_cm-1": 47, "symmetry": "Au", "relative_intensity": null, "raman_active": false, "kinetic_energy": "S 49%, Rb 41%"}, {"frequency_cm-1": 47, "symmetry": "B2g", "relative_intensity": null, "raman_active": true, "kinetic_energy": "Rb 54%, S 24%, Nb 21%"}, {"frequency_cm-1": 50, "symmetry": "Ag", "relative_intensity": null, "raman_active": true, "kinetic_energy": "Rb 72%"}, {"frequency_cm-1": 54, "symmetry": "Au", "relative_intensity": null, "raman_active": false, "kinetic_energy": "Rb 61%, S 22%, Nb 17%"}, {"frequency_cm-1": 54, "symmetry": "B3g", "relative_intensity": null, "raman_active": true, "kinetic_energy": "Rb 62%, S 24%"}, {"frequency_cm-1": 54, "symmetry": "Ag", "relative_intensity": null, "raman_active": true, "kinetic_energy": "Rb 54%, S 27%, Nb 20%"}, {"frequency_cm-1": 56, "symmetry": "B2u (∥ b)", "relative_intensity": 0, "raman_active": false, "kinetic_energy": "Rb 72%, S 28%"}, {"frequency_cm-1": 57, "symmetry": "B3u (∥ a)", "relative_intensity": 0, "raman_active": false, "kinetic_energy": "Rb 95%"}, {"frequency_cm-1": 58, "symmetry": "B2g", "relative_intensity": null, "raman_active": true, "kinetic_energy": "Rb 69%, S 17%"}, {"frequency_cm-1": 58, "symmetry": "B1g", "relative_intensity": null, "raman_active": true, "kinetic_energy": "Rb 63%, S 33%"}, {"frequency_cm-1": 60, "symmetry": "Ag", "relative_intensity": null, "raman_active": true, "kinetic_energy": "Rb 74%, S 19%"}, {"frequency_cm-1": 60, "symmetry": "B1u (∥ c)", "relative_intensity": 0, "raman_active": false, "kinetic_energy": "Rb 78%, S 18%"}, {"frequency_cm-1": 65, "symmetry": "B3u (∥ a)", "relative_intensity": 0, "raman_active": false, "kinetic_energy": "Rb 65%, Nb 18%, S 16%"}, {"frequency_cm-1": 65, "symmetry": "Ag", "relative_intensity": null, "raman_active": true, "kinetic_energy": "Rb 90%"}, {"frequency_cm-1": 66, "symmetry": "B3g", "relative_intensity": null, "raman_active": true, "kinetic_energy": "S 52%, Rb 39%"}, {"frequency_cm-1": 67, "symmetry": "B3u (∥ a)", "relative_intensity": 1, "raman_active": false, "kinetic_energy": "Rb 89%"}, {"frequency_cm-1": 68, "symmetry": "B2u (∥ b)", "relative_intensity": 1, "raman_active": false, "kinetic_energy": "Rb 85%"}, {"frequency_cm-1": 70, "symmetry": "B1g", "relative_intensity": null, "raman_active": true, "kinetic_energy": "Rb 69%, S 28%"}, {"frequency_cm-1": 70, "symmetry": "Au", "relative_intensity": null, "raman_active": false, "kinetic_energy": "Rb 84%"}, {"frequency_cm-1": 71, "symmetry": "B2g", "relative_intensity": null, "raman_active": true, "kinetic_energy": "Rb 74%, S 20%"}, {"frequency_cm-1": 73, "symmetry": "B1g", "relative_intensity": null, "raman_active": true, "kinetic_energy": "Rb 91%"}, {"frequency_cm-1": 75, "symmetry": "Ag", "relative_intensity": null, "raman_active": true, "kinetic_energy": "Rb 79%"}, {"frequency_cm-1": 76, "symmetry": "B3g", "relative_intensity": null, "raman_active": true, "kinetic_energy": "Rb 98%"}, {"frequency_cm-1": 77, "symmetry": "B1u (∥ c)", "relative_intensity": 0, "raman_active": false, "kinetic_energy": "Rb 94%"}, {"frequency_cm-1": 78, "symmetry": "B2g", "relative_intensity": null, "raman_active": true, "kinetic_energy": "Rb 98%"}, {"frequency_cm-1": 78, "symmetry": "B1g", "relative_intensity": null, "raman_active": true, "kinetic_energy": "Rb 57%, S 25%, Nb 17%"}, {"frequency_cm-1": 81, "symmetry": "B2u (∥ b)", "relative_intensity": 4, "raman_active": false, "kinetic_energy": "S 49%, Rb 47%"}, {"frequency_cm-1": 82, "symmetry": "B2g", "relative_intensity": null, "raman_active": true, "kinetic_energy": "Rb 90%"}, {"frequency_cm-1": 85, "symmetry": "Au", "relative_intensity": null, "raman_active": false, "kinetic_energy": "Rb 60%, S 39%"}, {"frequency_cm-1": 88, "symmetry": "B1u (∥ c)", "relative_intensity": 1, "raman_active": false, "kinetic_energy": "Rb 73%, S 23%"}, {"frequency_cm-1": 91, "symmetry": "B3u (∥ a)", "relative_intensity": 2, "raman_active": false, "kinetic_energy": "S 45%, Rb 33%, Nb 23%"}, {"frequency_cm-1": 91, "symmetry": "B3g", "relative_intensity": null, "raman_active": true, "kinetic_energy": "Rb 81%"}, {"frequency_cm-1": 95, "symmetry": "B1u (∥ c)", "relative_intensity": 18, "raman_active": false, "kinetic_energy": "Rb 45%, S 34%, Nb 21%"}, {"frequency_cm-1": 97, "symmetry": "Au", "relative_intensity": null, "raman_active": false, "kinetic_energy": "S 71%, Rb 25%", "motion": "turns NbS₄ groups"}, {"frequency_cm-1": 97, "symmetry": "B3u (∥ a)", "relative_intensity": 0, "raman_active": false, "kinetic_energy": "Rb 88%"}, {"frequency_cm-1": 99, "symmetry": "B2g", "relative_intensity": null, "raman_active": true, "kinetic_energy": "S 41%, Rb 39%, Nb 20%"}, {"frequency_cm-1": 100, "symmetry": "B2g", "relative_intensity": null, "raman_active": true, "kinetic_energy": "Rb 44%, S 28%, Nb 27%"}, {"frequency_cm-1": 101, "symmetry": "Ag", "relative_intensity": null, "raman_active": true, "kinetic_energy": "Rb 41%, S 35%, Nb 24%"}, {"frequency_cm-1": 102, "symmetry": "B3u (∥ a)", "relative_intensity": 13, "raman_active": false, "kinetic_energy": "Rb 41%, S 40%, Nb 19%"}, {"frequency_cm-1": 103, "symmetry": "B1u (∥ c)", "relative_intensity": 3, "raman_active": false, "kinetic_energy": "Rb 60%, S 31%"}, {"frequency_cm-1": 105, "symmetry": "Ag", "relative_intensity": null, "raman_active": true, "kinetic_energy": "Rb 59%, S 27%"}, {"frequency_cm-1": 105, "symmetry": "B3g", "relative_intensity": null, "raman_active": true, "kinetic_energy": "S 52%, Rb 36%"}, {"frequency_cm-1": 106, "symmetry": "B1g", "relative_intensity": null, "raman_active": true, "kinetic_energy": "S 64%, Rb 27%"}, {"frequency_cm-1": 106, "symmetry": "B3g", "relative_intensity": null, "raman_active": true, "kinetic_energy": "S 98%", "motion": "turns NbS₄ groups"}, {"frequency_cm-1": 107, "symmetry": "B2u (∥ b)", "relative_intensity": 0, "raman_active": false, "kinetic_energy": "S 75%, Rb 25%", "motion": "turns NbS₄ groups"}, {"frequency_cm-1": 115, "symmetry": "B2g", "relative_intensity": null, "raman_active": true, "kinetic_energy": "S 71%, Rb 25%", "motion": "turns NbS₄ groups"}, {"frequency_cm-1": 116, "symmetry": "B3u (∥ a)", "relative_intensity": 6, "raman_active": false, "kinetic_energy": "S 58%, Rb 29%"}, {"frequency_cm-1": 116, "symmetry": "Ag", "relative_intensity": null, "raman_active": true, "kinetic_energy": "S 74%, Rb 23%", "motion": "turns NbS₄ groups"}, {"frequency_cm-1": 116, "symmetry": "B1g", "relative_intensity": null, "raman_active": true, "kinetic_energy": "S 77%", "motion": "turns NbS₄ groups"}, {"frequency_cm-1": 118, "symmetry": "B2u (∥ b)", "relative_intensity": 12, "raman_active": false, "kinetic_energy": "S 44%, Rb 41%, Nb 15%"}, {"frequency_cm-1": 120, "symmetry": "B1u (∥ c)", "relative_intensity": 1, "raman_active": false, "kinetic_energy": "S 52%, Rb 37%"}, {"frequency_cm-1": 128, "symmetry": "Au", "relative_intensity": null, "raman_active": false, "kinetic_energy": "S 55%, Rb 34%"}, {"frequency_cm-1": 161, "symmetry": "B1u (∥ c)", "relative_intensity": 0, "raman_active": false, "kinetic_energy": "S 86%", "motion": "bends NbS₄ groups"}, {"frequency_cm-1": 162, "symmetry": "B2g", "relative_intensity": null, "raman_active": true, "kinetic_energy": "S 86%", "motion": "bends NbS₄ groups"}, {"frequency_cm-1": 164, "symmetry": "Ag", "relative_intensity": null, "raman_active": true, "kinetic_energy": "S 85%", "motion": "bends NbS₄ groups"}, {"frequency_cm-1": 168, "symmetry": "B3u (∥ a)", "relative_intensity": 0, "raman_active": false, "kinetic_energy": "S 92%", "motion": "bends NbS₄ groups"}, {"frequency_cm-1": 169, "symmetry": "Au", "relative_intensity": null, "raman_active": false, "kinetic_energy": "S 95%", "motion": "bends NbS₄ groups"}, {"frequency_cm-1": 170, "symmetry": "B2u (∥ b)", "relative_intensity": 0, "raman_active": false, "kinetic_energy": "S 94%", "motion": "bends NbS₄ groups"}, {"frequency_cm-1": 175, "symmetry": "B1g", "relative_intensity": null, "raman_active": true, "kinetic_energy": "S 95%", "motion": "bends NbS₄ groups"}, {"frequency_cm-1": 177, "symmetry": "B3u (∥ a)", "relative_intensity": 0, "raman_active": false, "kinetic_energy": "S 82%, Nb 17%", "motion": "bends NbS₄ groups"}, {"frequency_cm-1": 179, "symmetry": "Ag", "relative_intensity": null, "raman_active": true, "kinetic_energy": "S 83%, Nb 15%", "motion": "bends NbS₄ groups"}, {"frequency_cm-1": 179, "symmetry": "B3g", "relative_intensity": null, "raman_active": true, "kinetic_energy": "S 96%", "motion": "bends NbS₄ groups"}, {"frequency_cm-1": 182, "symmetry": "B1u (∥ c)", "relative_intensity": 2, "raman_active": false, "kinetic_energy": "S 82%, Nb 17%", "motion": "bends NbS₄ groups"}, {"frequency_cm-1": 182, "symmetry": "Ag", "relative_intensity": null, "raman_active": true, "kinetic_energy": "S 87%", "motion": "bends NbS₄ groups"}, {"frequency_cm-1": 183, "symmetry": "Au", "relative_intensity": null, "raman_active": false, "kinetic_energy": "S 87%", "motion": "bends NbS₄ groups"}, {"frequency_cm-1": 183, "symmetry": "B2g", "relative_intensity": null, "raman_active": true, "kinetic_energy": "S 82%, Nb 17%", "motion": "bends NbS₄ groups"}, {"frequency_cm-1": 183, "symmetry": "B3u (∥ a)", "relative_intensity": 5, "raman_active": false, "kinetic_energy": "S 84%", "motion": "bends NbS₄ groups"}, {"frequency_cm-1": 188, "symmetry": "B1u (∥ c)", "relative_intensity": 0, "raman_active": false, "kinetic_energy": "S 90%", "motion": "bends NbS₄ groups"}, {"frequency_cm-1": 188, "symmetry": "B1g", "relative_intensity": null, "raman_active": true, "kinetic_energy": "S 85%", "motion": "bends NbS₄ groups"}, {"frequency_cm-1": 188, "symmetry": "B2g", "relative_intensity": null, "raman_active": true, "kinetic_energy": "S 88%", "motion": "bends NbS₄ groups"}, {"frequency_cm-1": 190, "symmetry": "B2u (∥ b)", "relative_intensity": 2, "raman_active": false, "kinetic_energy": "S 88%", "motion": "bends NbS₄ groups"}, {"frequency_cm-1": 190, "symmetry": "B3g", "relative_intensity": null, "raman_active": true, "kinetic_energy": "S 81%, Nb 17%", "motion": "bends NbS₄ groups"}, {"frequency_cm-1": 428, "symmetry": "Ag", "relative_intensity": null, "raman_active": true, "kinetic_energy": "S 90%", "motion": "stretches Nb–S"}, {"frequency_cm-1": 428, "symmetry": "B3u (∥ a)", "relative_intensity": 14, "raman_active": false, "kinetic_energy": "S 93%", "motion": "stretches Nb–S"}, {"frequency_cm-1": 428, "symmetry": "B1u (∥ c)", "relative_intensity": 11, "raman_active": false, "kinetic_energy": "S 95%", "motion": "stretches Nb–S"}, {"frequency_cm-1": 428, "symmetry": "B2g", "relative_intensity": null, "raman_active": true, "kinetic_energy": "S 95%", "motion": "stretches Nb–S"}, {"frequency_cm-1": 437, "symmetry": "B3u (∥ a)", "relative_intensity": 49, "raman_active": false, "kinetic_energy": "S 72%, Nb 28%", "motion": "stretches Nb–S antisymmetrically"}, {"frequency_cm-1": 438, "symmetry": "B1u (∥ c)", "relative_intensity": 49, "raman_active": false, "kinetic_energy": "S 66%, Nb 34%", "motion": "stretches Nb–S antisymmetrically"}, {"frequency_cm-1": 439, "symmetry": "Ag", "relative_intensity": null, "raman_active": true, "kinetic_energy": "S 73%, Nb 27%", "motion": "stretches Nb–S antisymmetrically"}, {"frequency_cm-1": 439, "symmetry": "B2u (∥ b)", "relative_intensity": 100, "raman_active": false, "kinetic_energy": "S 63%, Nb 37%", "motion": "stretches Nb–S antisymmetrically"}, {"frequency_cm-1": 440, "symmetry": "Au", "relative_intensity": null, "raman_active": false, "kinetic_energy": "S 63%, Nb 37%", "motion": "stretches Nb–S antisymmetrically"}, {"frequency_cm-1": 441, "symmetry": "Ag", "relative_intensity": null, "raman_active": true, "kinetic_energy": "S 67%, Nb 32%", "motion": "stretches Nb–S antisymmetrically"}, {"frequency_cm-1": 443, "symmetry": "B2g", "relative_intensity": null, "raman_active": true, "kinetic_energy": "S 71%, Nb 29%", "motion": "stretches Nb–S antisymmetrically"}, {"frequency_cm-1": 446, "symmetry": "B1u (∥ c)", "relative_intensity": 29, "raman_active": false, "kinetic_energy": "S 69%, Nb 31%", "motion": "stretches Nb–S antisymmetrically"}, {"frequency_cm-1": 452, "symmetry": "B3u (∥ a)", "relative_intensity": 19, "raman_active": false, "kinetic_energy": "S 67%, Nb 33%", "motion": "stretches Nb–S antisymmetrically"}, {"frequency_cm-1": 453, "symmetry": "B3g", "relative_intensity": null, "raman_active": true, "kinetic_energy": "S 65%, Nb 35%", "motion": "stretches Nb–S antisymmetrically"}, {"frequency_cm-1": 457, "symmetry": "B2g", "relative_intensity": null, "raman_active": true, "kinetic_energy": "S 67%, Nb 33%", "motion": "stretches Nb–S antisymmetrically"}, {"frequency_cm-1": 460, "symmetry": "B1g", "relative_intensity": null, "raman_active": true, "kinetic_energy": "S 66%, Nb 34%", "motion": "stretches Nb–S antisymmetrically"}]}, "ground_state": {"method": "r²SCAN+rVV10", "program": "dft", "energy_above_hull_meV_per_atom": 0, "magnetic_order": "none"}, "notes_on_the_results": {"notes": ["The Born charges, as means over directions and each element's atoms, are 1.22 for Rb, 2.53 for Nb and −1.55 for S. A line's dipole needn't follow from the mean Born charges, since their principal values run from 0.95 to 1.53 for Rb and from −3.00 to −0.79 for S."]}, "run_times": {"this_property": ["r²SCAN+rVV10 finite-difference Γ-point phonons with their ground state (32 atoms, 3×3×3 k-mesh): 9.3 min on 16 vCPUs (Intel Xeon).", "r²SCAN DFPT permittivity and Born charges with their ground state (32 atoms, 3×3×3 k-mesh, further k-points of its own for the field's response): 78 s on 16 vCPUs (Intel Xeon).", "Together these used 2.8 vCPU-hours."]}}